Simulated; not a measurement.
{"formula": "AuCl6F2", "space_group": "P-1", "property": "relaxed structure and formation energy", "method": {"name": "r²SCAN+rVV10", "program": "our DFT code", "known_error": "On crystals of molecules or chains in our tests, it missed measured formation enthalpies by 0.07 eV per atom and volumes by 3% on average. Its competing phases and elements may have used any of our builds. Put on one zero, their energies agreed within 0.13 meV per atom in nine of ten, but about one magnetic run in fifty ended in another state."}, "notes": ["The values with spin–orbit coupling rest on a further run, with no atom moved. All the others leave it out. In our tests on six compounds, our DFT code and VASP differed by 0.01 eV per atom on average in the coupling's effect on the formation energy.", "The hull is built from a list of measured and predicted phases of these elements, in the same method. Most of those were relaxed by a learned potential and then loosely by DFT, which in a few left the potential's cell as it was.", "In our tests the cohesive energies of 22 transition metals missed by 0.4 eV per atom on average, and a compound carries its elements' errors in proportion.", "The states at the Fermi level are averaged over about 0.1 eV.", "The cohesive energy is relative to free atoms, and not to free molecules.", "A label such as Cl1 counts that element's sites, in the structure's order.", "The formation energy is relative to fcc Au, Cl₂ molecules and F₂ molecules.", "Our list of phases has no other structure of this formula, so none was compared."], "caution": "Some of these results are doubtful; see the notes after them.", "values": {"formation_energy_eV_per_atom": -0.492, "energy_above_hull_meV_per_atom": 44, "cohesive_energy_eV_per_atom": 1.99, "band_gap_eV": 0.0, "states_at_fermi_level_per_eV_per_atom": 0.5, "unenhanced_sommerfeld_coefficient_mJ_per_K2_per_mol_of_atoms": 1.19, "density_g_per_cm3": 3.72, "volume_Å3_per_atom": 22.18, "magnetic_order": "none", "formation_energy_with_spin_orbit_eV_per_atom": -0.503, "band_gap_with_spin_orbit_eV": 0.0, "states_at_fermi_level_with_spin_orbit_per_eV_per_atom": 0.5, "dimensions_of_bonding": 0, "is_polar": false, "nearest_neighbours_Å": {"Au–F": 1.94, "Cl–Cl": 1.98, "Au–Cl": 2.27}, "neighbours": {"Au": "2 F at 1.94 Å (180° apart) and 2 Cl at 2.27 Å [AuF₂Cl₂ square]", "Cl1": "1 Au at 2.27 Å", "Cl2": "1 Cl at 1.98 Å", "Cl3": "1 Cl at 1.98 Å", "F": "1 Au at 1.94 Å"}, "shortest_distances_of_other_pairs_Å": {"Au–Au": 3.69}, "lowest_mixture_of_other_formulas": [{"formula": "Cl2", "space_group": "Cmce", "share_of_atoms": 0.556, "formation_energy_eV_per_atom": -0.207, "structure_is_from": "the Materials Project"}, {"formula": "AuClF2", "space_group": "Pnna", "share_of_atoms": 0.444, "formation_energy_eV_per_atom": -0.947, "structure_is_from": "OQMD"}], "energy_above_that_mixture_meV_per_atom": 44}, "structure": {"cell": {"a": 3.695, "b": 7.259, "c": 7.548, "alpha": 97.23, "beta": 92.22, "gamma": 95.45}, "sites": [["Au", "1a", 0, 0, 0], ["Cl", "2i", 0.1543, 0.3111, 0.0697], ["Cl", "2i", 0.188, 0.3876, 0.6663], ["Cl", "2i", 0.2665, 0.1954, 0.464], ["F", "2i", 0.3244, 0.957, 0.1955]], "relaxed_in": "r²SCAN+rVV10", "before_relaxation": {"source": "a calculated one from the Alexandria database", "space_group": "P-1", "cell": {"a": 4.184, "b": 7.713, "c": 7.881, "alpha": 101.85, "beta": 92.43, "gamma": 94.57}, "sites": [["Au", "1a", 0, 0, 0], ["Cl", "2i", 0.1237, 0.3018, 0.0696], ["Cl", "2i", 0.1829, 0.3795, 0.6779], ["Cl", "2i", 0.2379, 0.1965, 0.4651], ["F", "2i", 0.3053, 0.9757, 0.1895]]}}, "notes_on_the_results": {"notes": ["DFT reaches this structure both by itself and after a learned potential has taken the relaxation's first steps. No distortion of lower symmetry was looked for, except any that an order of spins or orbitals brings, so the crystal may be unstable against one.", "The strongest bonds, judged by their lengths, form separate AuCl₂F₂ and Cl₂ groups, and the shortest contact between those is Cl–F at 2.52 Å.", "No lower state came from starting with parallel or opposed spins.", "In our runs, under 1% of the halogen-rich crystals that began from a measured structure were metals without moments. So the real crystal may distort, split its valences or take moments, and have a gap, though HSE06 seldom opened one in such a metal's own structure."]}, "run_times": {"relaxation_and_ground_state": ["The learned potential PET-MAD, first guess at the structure, which DFT may not use (9 atoms): 9 s on 4 vCPUs (AMD EPYC).", "Our DFT code, r²SCAN+rVV10 single point, 6 runs (9 atoms): from 8 s (96 k-points, light settings) to 28 s (36 k-points, spin-polarised) on 4 vCPUs (Intel Xeon), summing to 87 s.", "Our DFT code, r²SCAN+rVV10 single point, 13 runs (spin-polarised, light settings): from 7 s (9 atoms, 96 k-points) to 25 s (18 atoms, 48 k-points) on 16 vCPUs (Intel Xeon), summing to 2.6 min.", "Our DFT code, r²SCAN+rVV10 relaxation, 7 runs (9 atoms): from 13 s (84 k-points, 7 steps) to 1.9 min (200 k-points, spin-polarised, 19 steps) on 16 vCPUs (Intel Xeon), summing to 5.2 min.", "Our DFT code, r²SCAN+rVV10 single point with band energies (9 atoms, 256 k-points, bands at 610 k-points): 16 s on 16 vCPUs (Intel Xeon).", "Our DFT code, r²SCAN+rVV10 single point with density of states (9 atoms, 96 k-points, 768-point k-mesh for the density of states): 11 s on 16 vCPUs (Intel Xeon).", "Our DFT code, r²SCAN+rVV10+SOC single point with density of states (9 atoms, 96 k-points, 768-point k-mesh for the density of states): 32 s on 16 vCPUs (Intel Xeon).", "Together these used 2.5 vCPU-hours."]}}